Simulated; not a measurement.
{"formula": "HfNb2Te2", "space_group": "I4/mmm", "property": "plasma frequency and Fermi velocity", "method": {"name": "r²SCAN+rVV10", "program": "The DFT code and BoltzTraP2 26.3.1", "known_error": "In our tests on 28 metals, its plasma frequencies missed the measured ones by 13% in the median and were mostly too high, most of all in the magnets Fe and FeSn, at 1.7 and 2.6 times the measured."}, "notes": ["BoltzTraP2 interpolated the bands from 3553 irreducible k-points. The sums over the Fermi surface are at 300 K, without spin–orbit coupling. The plasma frequency is Drude's, unscreened. All electrons are taken to have one mean free path λ, which isn't calculated. Correlations that make electrons heavier are left out."], "structure": {"cell": {"a": 3.54, "c": 18.328}, "sites": [["Hf", "2a", 0, 0, 0], ["Nb", "4e", 0, 0, 0.4104], ["Te", "4e", 0, 0, 0.1647]], "relaxed_in": "r²SCAN+rVV10", "starting_structure": "a calculated one from the Open Quantum Materials Database"}, "values": {"plasma_frequency_eV": 3.53, "rms_fermi_velocity_1e5_m_per_s": 4.27, "resistivity_times_mean_free_path_1e-16_ohm_m2": 18.3, "lowest_plasma_frequency_eV": 1.64, "highest_plasma_frequency_eV": 4.17, "resistivity_times_mean_free_path_along_best_axis_1e-16_ohm_m2": 13.4, "resistivity_times_mean_free_path_along_worst_axis_1e-16_ohm_m2": 67.2}, "ground_state": {"method": "r²SCAN+rVV10", "program": "dft", "energy_above_hull_meV_per_atom": 131, "magnetic_order": "none"}, "notes_on_the_results": {"notes": ["The plasma frequency is 4.17 eV in the ab plane and 1.64 along c, with a root mean square of 3.53. On their own k-mesh, these sums have 0.60 states per eV and atom at the Fermi level.", "The resistivity times λ is 13.4 × 10⁻¹⁶ Ω m² in the ab plane and 67.2 along c, with a harmonic mean of 18.3."]}, "run_times": {"this_property": ["r²SCAN+rVV10 single point with band energies, 2 runs (5 atoms, 512 k-points): 11 s (bands at 72 k-points) and 15 s (bands at 198 k-points) on 4 vCPUs (AMD EPYC).", "r²SCAN+rVV10 single point with band energies, 8 runs (5 atoms, 512 k-points): from 7 s (bands at 320 k-points) to 16 s (bands at 1,777 k-points) on 16 vCPUs, summing to 84 s.", "BoltzTraP2, band interpolation and Boltzmann transport, 4 runs (5 atoms, 4 bands): from 3 s (72 irreducible k-points) to 11 s (1,223 irreducible k-points) on 4 vCPUs (Intel Xeon), summing to 21 s.", "BoltzTraP2, band interpolation and Boltzmann transport (5 atoms, 4 bands, 3,553 irreducible k-points): 68 s on 32 vCPUs (AMD EPYC).", "Together these used 62 vCPU-minutes."]}}